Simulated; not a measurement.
{"formula": "Fe3Al2Si4", "space_group": "Cmcm", "property": "thermal expansion", "method": {"name": "the quasi-harmonic approximation to first order (Grüneisen's relation), by finite displacements in r²SCAN", "program": "The DFT code for the forces and stresses, with our own scripts for the phonons and their sums", "known_error": "In our test of r²SCAN on 24 metals, mostly elements, the mean coefficient near 300 K was typically 10% from the measured one, and nine in ten were within 27%, while along an axis r²SCAN and PBEsol differed by up to 7 × 10⁻⁶/K in seven metals, and by 17 in a layered one."}, "notes": ["The phonons are frozen waves at 2 special wavevectors, in supercells of up to 36 atoms, with the crystal pulled and pushed by up to 0.8%.", "The modes and the stiffness are kept as at 0 K, so above 300 K a real crystal's coefficient usually rises further than these do.", "The full quasi-harmonic approximation, which lets the crystal soften as it swells and here, as a simplification, takes each frequency as a straight line in the strain, is no surer than the first order.", "In our test, a finer set of wavevectors typically moved the Grüneisen parameter of a group of modes by under 0.1, but by up to 0.4, and its mean frequency by up to 6%.", "The listed modes are at the volume of 0 K, and their Grüneisen parameters are for pressure from all sides. A single mode's is less sure than a group's, above all at a low frequency.", "In a metal the axes are much less sure than their mean.", "Left out are defects, melting and other changes of phase, and any anharmonicity beyond the modes' shift with strain.", "A mean coefficient is over the directions, and at one temperature unless a range is named. The bulk moduli are Reuss's bound. Those at 0 and 300 K are the static lattice's at those temperatures' volumes, so they have only the softening that comes from swelling. The modes are grouped by frequency, and their Grüneisen parameters are weighted by heat capacity. Those, the thermal pressures and any compliances are at the volume of 0 K with zero-point motion, and the mean coefficient is the thermal pressure over three times the modulus there.", "Wavevectors q are in the reciprocal axes of the conventional cell. After ≡ comes the shortest equivalent one.", "The remaining notes are on the crystal's structure and ground state.", "r²SCAN puts the magnetic metals Cr, Fe and Co too low in energy beside many of their compounds, so one that has been made can seem unstable, most of all where that element is among its competing phases."], "values": {"mean_linear_expansion_at_300_K_1e-6_per_K": 8.4, "expansion_by_axis_at_300_K_1e-6_per_K": {"a": 4.6, "b": 10.2, "c": 10.5}, "thermal_pressure_by_axis_at_300_K_MPa_per_K": {"a": 4.2, "b": 4.8, "c": 4.9}, "compliances_at_0_K_per_TPa": {"S11": 3.18, "S22": 3.39, "S33": 2.99, "S12": -1.1, "S13": -0.68, "S23": -0.28}, "mean_linear_expansion_by_temperature_1e-6_per_K": {"100 K": 3.1, "200 K": 6.9, "300 K": 8.4, "400 K": 9.1, "500 K": 9.5, "700 K": 9.9, "1000 K": 10.1, "1300 K": 10.3}, "mean_linear_expansion_from_300_to_1000_K_1e-6_per_K": 9.6, "fully_quasi_harmonic_expansion_at_300_K_1e-6_per_K": 8.7, "electrons_part_of_expansion_1e-6_per_K": 0.1, "mean_gruneisen_parameter_at_300_K": 1.64, "mean_frequency_by_third_of_the_modes_cm-1": {"lowest": 190, "middle": 294, "highest": 415}, "gruneisen_parameter_by_third_of_the_modes": {"lowest": 1.6, "middle": 1.7, "highest": 1.6}, "part_of_mean_expansion_by_third_of_the_modes_1e-6_per_K": {"lowest": 3.1, "middle": 2.9, "highest": 2.4}, "thermal_pressure_at_300_K_MPa_per_K": 4.7, "zero_point_swelling_percent_of_volume": 0.64, "volume_at_300_K_Å3_per_atom": 12.31, "density_at_300_K_g_per_cm3": 5.0, "static_bulk_modulus_GPa": 189, "bulk_modulus_at_0_K_GPa": 184, "bulk_modulus_at_300_K_GPa": 181, "heat_capacity_at_constant_pressure_at_300_K_J_per_K_mol_atoms": 21.3, "specific_heat_at_300_K_J_per_g_K": 0.573, "electrons_part_of_heat_capacity_J_per_K_mol_atoms": 0.2, "calculated_wavevectors": [{"at": "q = (1, 0, 1/2) ≡ (0, 1, 1/2)", "percent_of_zone": 50.0, "modes_as_cm-1_and_gruneisen_parameter": [[124, 1.9], [124, 1.9], [141, 1.8], [141, 1.8], [149, 1.4], [149, 1.4], [160, 1.7], [160, 1.7], [190, 2.05], [190, 2.05], [196, 1.79], [196, 1.79], [217, 1.71], [217, 1.71], [226, 1.83], [226, 1.83], [240, 1.7], [240, 1.7], [249, 1.71], [249, 1.71], [254, 1.41], [254, 1.41], [269, 1.69], [269, 1.69], [284, 1.66], [284, 1.66], [290, 1.88], [290, 1.88], [329, 1.7], [329, 1.7], [330, 1.73], [330, 1.73], [336, 1.82], [336, 1.82], [341, 1.9], [341, 1.9], [351, 1.61], [351, 1.61], [378, 1.61], [378, 1.61], [382, 1.71], [382, 1.71], [404, 1.44], [404, 1.44], [413, 1.76], [413, 1.76], [414, 1.52], [414, 1.52], [418, 1.36], [418, 1.36], [453, 1.53], [453, 1.53], [476, 1.73], [476, 1.73]]}, {"at": "q = (1/2, 1/2, 1/2)", "percent_of_zone": 50.0, "modes_as_cm-1_and_gruneisen_parameter": [[138, 1.1], [138, 1.1], [165, 1.6], [165, 1.6], [183, 1.53], [183, 1.53], [194, 1.45], [194, 1.45], [205, 1.51], [205, 1.51], [215, 1.68], [215, 1.68], [218, 1.54], [218, 1.54], [222, 1.28], [222, 1.28], [234, 1.57], [234, 1.57], [254, 1.58], [254, 1.58], [260, 1.58], [260, 1.58], [267, 1.47], [267, 1.47], [273, 1.57], [273, 1.57], [281, 1.6], [281, 1.6], [295, 1.64], [295, 1.64], [310, 1.84], [310, 1.84], [331, 1.8], [331, 1.8], [341, 1.63], [341, 1.63], [357, 1.62], [357, 1.62], [373, 1.66], [373, 1.66], [384, 1.72], [384, 1.72], [394, 1.8], [394, 1.8], [407, 1.65], [407, 1.65], [426, 1.65], [426, 1.65], [473, 1.42], [473, 1.42], [480, 1.5], [480, 1.5], [487, 1.54], [487, 1.54]]}]}, "measured": ["Measured: volume 12.81 Å³/atom (293 K, diffraction)."], "structure": {"cell": {"a": 3.626, "b": 12.121, "c": 9.977}, "sites": [["Fe", "4c", 0, 0.1471, 0.25], ["Fe", "8f", 0, 0.35, 0.1258], ["Al", "8f", 0, 0.4425, 0.6097], ["Si", "4c", 0, 0.7585, 0.25], ["Si", "4c", 0, 0.9539, 0.25], ["Si", "8f", 0, 0.1809, 0.0134]], "relaxed_in": "r²SCAN", "starting_structure": "a measured one from the Crystallography Open Database"}, "ground_state": {"method": "r²SCAN", "program": "dft", "energy_above_hull_meV_per_atom": 26, "magnetic_order": "none"}, "notes_on_the_results": {"notes": ["The wavevectors were chosen by the learned potentials PET-OMAD and PET-MAD, which give 9.3 and 12.3 × 10⁻⁶/K for the mean coefficient at 300 K, on structures that the potentials relaxed and DFT didn't. In our tests such a set typically missed a denser one's mean coefficient by 1%, and one time in ten by 4%, and an axis by three times as much.", "No mode at these wavevectors has a negative Grüneisen parameter.", "In DFT the crystal has no imaginary mode at the wavevectors that were calculated for these numbers, near the volume that zero-point motion gives it. The electrons are smeared by 0.25 eV, which can hide an instability that comes from states near the Fermi level. The crystal is stable throughout the zone in the learned potentials PET-OMAD, PET-MAD and PET-OMat, on structures that the potentials relaxed and DFT didn't.", "A separate calculation of its harmonic spectrum, by frozen waves, found no imaginary mode at its own wavevectors."]}, "run_times": {"this_property": ["The learned potential PET-OMAD, relaxation, and quasi-harmonic phonons in supercells (18-atom unit cell): 4.9 min on 4 vCPUs (AMD EPYC).", "The learned potential PET-MAD, relaxation, and quasi-harmonic phonons in supercells (18-atom unit cell): 9.3 min on 4 vCPUs (AMD EPYC).", "The learned potential PET-OMat, relaxation, and quasi-harmonic phonons in supercells (18-atom unit cell): 6.1 min on 4 vCPUs (AMD EPYC).", "r²SCAN single point, 34 runs (18 atoms, 160 k-points): 26 to 37 s each on 4 vCPUs (AMD EPYC), summing to 17 min.", "r²SCAN single point, 138 runs (36 atoms, 72 k-points): 32 to 67 s each on 16 vCPUs (AMD EPYC), summing to 90 min.", "Together these used 26 vCPU-hours."]}}